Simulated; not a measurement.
{"formula": "Ce2PuO4Se", "space_group": "P4/mmm", "property": "a calculation that gave no result", "of": {"calculation": "an absorption spectrum", "settings": {"gap": "HSE06", "wavelength": 589, "thickness": 500}}, "method": {"name": "an absorption spectrum, for the crystal as relaxed in r²SCAN+U (U = 1 eV on Ce)", "program": "dft"}, "notes": ["The remaining notes are on the crystal's structure and ground state.", "A partly filled 5f shell has several states in r²SCAN, and a calculation can end in one that is up to 0.1 eV per atom above the lowest, with another gap and another ranking of the magnetic orders.", "An order of f orbitals can distort a crystal far more here than it really does.", "r²SCAN puts the filled 5f levels of plutonium too high and the empty ones too low, so the real gap may be much wider than r²SCAN's, as it was by 1.5 to 2 eV in our tests of three dioxides.", "r²SCAN+U can choose the wrong magnetic order, or give one to a crystal that really has none."], "caution": "The crystal's structure or ground state is in some doubt; see the notes after the results.", "structure": {"cell": {"a": 3.917, "c": 9.004}, "sites": [["Ce", "2g", 0, 0, 0.2855], ["Pu", "1c", 0.5, 0.5, 0], ["O", "4i", 0, 0.5, 0.1495], ["Se", "1d", 0.5, 0.5, 0.5]], "relaxed_in": "r²SCAN+U (U = 1 eV on Ce)", "starting_structure": "a calculated one from the Alexandria database"}, "ground_state": {"method": "r²SCAN+U", "program": "dft", "energy_above_hull_meV_per_atom": 5, "magnetic_order": "antiferromagnetic"}, "notes_on_the_results": {"notes": ["The electrons settled in another state when the spectrum was calculated.", "The remaining notes are on the crystal's structure and ground state.", "The ground state's moments on plutonium are the spins alone, without the orbital moments that spin–orbit coupling brings. The real moments on plutonium, and their order, may be quite different, or they may vanish.", "An order of the f orbitals strains the crystal by up to 1.0% and shifts atoms by up to 0.06 Å, which is averaged out in the structure that is given."]}, "run_times": {"this_calculation": ["HSE06 single point with band energies, 2 runs (16 atoms, 36 k-points, bands at 5 k-points, spin-polarised): 27 to 87 min each on 16 vCPUs (Intel Xeon).", "PBEsol+U single point, with its SCF unconverged, 2 runs (16 atoms, 12 k-points, spin-polarised): 5.0 to 14 min each on 4 vCPUs (Intel Xeon).", "PBEsol+U single point (16 atoms, 12 k-points, spin-polarised): 3.5 min on 16 vCPUs (Intel Xeon).", "PBEsol+U single point (16 atoms, 12 k-points, spin-polarised): 33 s on 4 vCPUs (Intel Xeon).", "PBEsol+U search for the lowest filling of the orbitals (16 atoms, 12 k-points, spin-polarised, light settings): 5.0 min on 4 vCPUs (Intel Xeon).", "r²SCAN+U single point with independent-particle optics, with its SCF unconverged, 4 runs (16 atoms, 384 k-points, spin-polarised): from 8.8 min (128 empty bands) to 21 min (1 k-point for the optics, 92 empty bands) on 16 vCPUs, summing to 53 min.", "r²SCAN+U single point with independent-particle optics (16 atoms, 384 k-points, 1 k-point for the optics, 92 empty bands, spin-polarised): 61 min on 32 vCPUs (Intel Xeon).", "Together these used 79 vCPU-hours."]}}